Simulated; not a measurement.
{"formula": "FePd3", "space_group": "I4/mmm", "property": "magnetic moments under pressure", "method": {"name": "r²SCAN, from cells of slightly less and more volume with the shape and atoms relaxed, at 0 K", "program": "dft", "known_error": "In our tests of r²SCAN on three strongly magnetic metals, the net moment's fall with pressure was within 12% of the measured one in two of them, but three times too small in YFe₂, and in 29 crystals whose d ln m/d ln V was 1 or more, another meta-GGA found no magnetic order in half, and typically differed by a factor of two in the rest."}, "notes": ["The remaining notes are on the crystal's structure and ground state.", "r²SCAN can give a metal moments that are too large, or that the real one lacks, and can choose the wrong order."], "structure": {"cell": {"a": 3.873, "c": 15.351}, "sites": [["Fe", "4e", 0, 0, 0.1267], ["Pd", "4c", 0, 0.5, 0], ["Pd", "4d", 0, 0.5, 0.25], ["Pd", "4e", 0, 0, 0.3755]], "relaxed_in": "r²SCAN", "starting_structure": "a calculated one from the Alexandria database"}, "values": {"log_moment_slope_with_log_volume": 0.11, "hydrostatic_bulk_modulus_GPa": 185}, "measured": ["Measured on Pd3Fe (atomically ordered cubic (Cu3Au type), Pm-3m): bulk modulus 188 GPa (single crystal, high-pressure single-crystal neutron diffraction).", "Measured on Pd3Fe (atomically ordered cubic (Cu3Au type), Pm-3m): bulk modulus 183 GPa (high-pressure powder neutron diffraction)."], "ground_state": {"method": "r²SCAN", "program": "dft", "energy_above_hull_meV_per_atom": 0, "magnetic_order": "ferromagnetic"}, "notes_on_the_results": {"notes": ["With 2% less and more volume (steps of 0.02 in ln V), and the shape and atoms relaxed, in the same magnetic order, the pressure changes by +3.90 and −3.52 GPa, which is a bulk modulus of 185 GPa. Each 1% of volume changes a by 0.34% and c by 0.32%.", "The integral of the spin density's size, which is 1.20 μB per atom, changes by −0.23% when squeezed and by +0.19% when stretched, so d ln m/d ln V is 0.11. The net moment changes by −0.007 and +0.005 μB per formula unit."]}, "run_times": {"this_property": ["r²SCAN relaxation in a fixed cell, 7 runs (8 atoms, 800 k-points, spin-polarised): from 12 s to 21 s (both of those: 3 steps) on 16 vCPUs (Intel Xeon), summing to 1.9 min."]}}